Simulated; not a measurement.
{"formula": "CaMo2O4", "space_group": "Pnma", "property": "orbital make-up of the electronic states", "method": {"name": "r²SCAN+U (U = 2.7 eV on Mo), with Löwdin's projections of the states", "program": "our DFT code", "known_error": "In our tests on eleven compounds of Cr to Ni, VASP's U, which acts on other orbitals than our DFT code's, gave the d states 1 to 9 points more of the valence edge, in one made the lowest empty state another band's, and moved the d states' centre up by up to 0.4 eV and the anion's p down by up to 0.6 in the five where those were compared, while another choice of orbitals often changes a share by 10 to 60% of itself."}, "notes": ["Our DFT code projects the states on free atoms' orbitals, made orthogonal by Löwdin's method, and our own script averages over energy, so counts and shares are approximate.", "A shell's centre is the mean energy of the middle 80% of its filled states, over all its element's atoms, and its marks are the means around their 10% and 90% points. Its count includes its share of the bonds, so a formally empty shell has one too.", "What a shell has below the lowest energy that is counted, as in the 2s bands of N, O and F, is left out, so its count can be short.", "Energies are from the valence-band top, and states are counted down to −12 eV. A shell may have gaps between its marks, so its centre is a mean and needn't be a level. Weight in a distant band can pull a mark far out, and the centre too.", "The U lowers the filled states of the shell that it acts on and raises the empty ones, so these figures depend on its size.", "The shares of the highest filled and the lowest empty state are means over any states that are degenerate with them. Those within 0.3 eV can differ, since a flatter band nearby can outweigh that state.", "The rest of the states lies in shells that aren't named, such as most elements' outer s, or in no orbital, as between the atoms. Most metals' empty p shells aren't projected on, so their neighbours' counts and shares take in part of that weight.", "The empty d shell of Ca is projected on for the shares, and not for the counts.", "The d shell of Ca is wide enough to take in part of the neighbours' states, so its weight in the filled states can be too high.", "The remaining notes are on the crystal's structure and ground state.", "The gap in r²SCAN+U may be too narrow, but a U on Mo or W can also open a gap in a crystal that is really a metal.", "r²SCAN+U can choose the wrong magnetic order, or give one to a crystal that really has none."], "caution": "The crystal's structure or ground state is in some doubt; see the notes after the results.", "structure": {"cell": {"a": 9.511, "b": 3.102, "c": 11.322}, "sites": [["Ca", "4c", 0.2396, 0.25, 0.1564], ["Mo", "4c", 0.0604, 0.25, 0.3844], ["Mo", "4c", 0.0876, 0.25, 0.8985], ["O", "4c", 0.0897, 0.25, 0.5742], ["O", "4c", 0.297, 0.25, 0.8229], ["O", "4c", 0.3792, 0.25, 0.5305], ["O", "4c", 0.4722, 0.25, 0.2839]], "relaxed_in": "r²SCAN+U (U = 2.7 eV on Mo)", "starting_structure": "a calculated one from the Materials Project"}, "values": {"filled_shells": {"Mo 4d": {"electrons_per_atom": 4.1, "centre_eV": -2.93, "lower_mark_eV": -6.0, "upper_mark_eV": -0.3}, "O 2p": {"electrons_per_atom": 5.1, "centre_eV": -4.02, "lower_mark_eV": -5.8, "upper_mark_eV": -1.8}}, "shares_within_0.3_eV_of_the_valence_band_top_percent": {"Mo 4d": 59, "O 2p": 36, "Ca 3d": 1, "the rest": 3}, "shares_within_0.3_eV_of_the_conduction_band_bottom_percent": {"Mo 4d": 76, "Ca 3d": 12, "O 2p": 7, "the rest": 5}, "shares_of_the_highest_filled_state_percent": {"Mo 4d": 57, "O 2p": 38, "Ca 3d": 2, "the rest": 3}, "shares_of_the_lowest_empty_state_percent": {"Mo 4d": 80, "Ca 3d": 8, "O 2p": 7, "the rest": 6}}, "ground_state": {"method": "r²SCAN+U", "program": "our DFT code", "energy_above_hull_meV_per_atom": 0, "magnetic_order": "antiferromagnetic"}, "notes_on_the_results": {"notes": ["The remaining notes are on the crystal's structure and ground state.", "The lowest calculated mixture of competing phases rests on the fitted energy of Mo, with which that metal's compounds are usually off by 0.1 eV for each of its atoms, and seldom by over 0.3. Alloys and other metal-rich compounds of Mo are left out in r²SCAN+U, and one of them might lower the mixture.", "In its magnetic order, a distortion shifts atoms by up to 0.03 Å, which is averaged out in the structure that is given.", "A U works against bonds between atoms of Mo or W, and favours moments in their place: in our tests with r²SCAN, it removed the pairs of MoO₂'s measured structure, and took the real La₂Mo₂O₇ from 9 to 67 meV per atom above the hull. Here such atoms have moments and lie near enough to bond, so those moments, the structure and any gap may be false, and the crystal may seem more stable than it is."]}, "run_times": {"this_property": ["Our DFT code, r²SCAN+U single point with density of states, 2 runs (56 atoms, 45 k-points, 300-point k-mesh for the density of states, spin-polarised): 4.6 to 5.0 min each on 16 vCPUs (AMD EPYC).", "Of these, the runs added for the analysis of the shells (methods run: r²SCAN+U) used 74 vCPU-minutes.", "Of these, the runs added for the analysis of the band edges (methods run: r²SCAN+U) used 81 vCPU-minutes.", "A calculation may also rest on runs that weren't added for it."]}}